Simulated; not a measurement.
{"formula": "Cu2MgSnTe4", "space_group": "Pmn2_1", "property": "refractive index and optical absorption", "method": {"name": "r²SCAN+rVV10 by independent particles, moved to HSE06's gap, without excitons, local fields, phonons or spin–orbit coupling", "program": "dft", "known_error": "In our tests on 54 crystals with direct gaps over 1.2 eV, it missed the refractive index measured below the gap by 3% on average, while Abbe numbers were about a quarter too high, and absorption near the edge was often only half the measured."}, "notes": ["The onsets share the error of HSE06's gap. In our tests on 80 compounds of Cu or Ag, HSE06 missed the measured gap by 0.35 eV on average, and was usually too narrow.", "The remaining notes are on the crystal's structure and ground state.", "r²SCAN+rVV10 puts Cu's and Ag's filled d levels too high, so such a compound's gap is typically 0.6 to 1.1 eV too narrow, and can close.", "With spin–orbit coupling a gap in r²SCAN+rVV10 is usually too narrow, so it needn't be nearer the real one than the gap without."], "caution": "Some of these results are doubtful; see the notes after them.", "values": {"refractive_index_at_long_wavelengths": 3.11, "electronic_permittivity": 9.68, "refractive_index_at_589_nm": 3.41, "refractive_index_at_589_nm_by_polarisation": {"along a": 3.3, "along b": 3.4, "along c": 3.53}, "birefringence_at_long_wavelengths": 0.213, "birefringence_at_589_nm": 0.224, "abbe_number": null, "onset_of_direct_absorption_at_1_per_μm_eV": 1.09, "onset_above_band_gap_eV": 0.1, "onset_of_direct_absorption_at_10_per_μm_eV": 1.65, "direct_absorption_at_589_nm_per_μm": 17, "efficiency_of_an_ideal_solar_cell_0.5_μm_thick_by_direct_absorption_percent": 28.5}, "structure": {"cell": {"a": 8.724, "b": 7.537, "c": 7.184}, "sites": [["Cu", "4b", 0.2505, 0.1677, 0], ["Mg", "2a", 0, 0.662, 0.0028], ["Sn", "2a", 0, 0.3326, 0.502], ["Te", "2a", 0, 0.3082, 0.1133], ["Te", "2a", 0, 0.6863, 0.6146], ["Te", "4b", 0.2495, 0.8534, 0.1428]], "relaxed_in": "r²SCAN+rVV10", "starting_structure": "a calculated one from the Open Quantum Materials Database"}, "ground_state": {"method": "r²SCAN+rVV10", "program": "dft", "energy_above_hull_meV_per_atom": 35, "magnetic_order": "none"}, "notes_on_the_results": {"notes": ["Every transition is moved up by 0.54 eV, which makes the least direct gap 1.03 eV, as in HSE06. The band gap in HSE06 is 0.99 eV, and without phonons nothing is absorbed between the two.", "The transition across r²SCAN+rVV10's least direct gap, at Γ, is allowed: its Kane energy 2|p|²/m is 1.16 eV, as a mean over polarisations (3.5 along a, 0.00 along b and 0.00 along c). Another strong transition lies only 0.08 eV higher, and isn't counted.", "Some polarisation reaches 1 per μm at 1.06 eV, and at 1.15 eV all of them do, a spread of 0.09 eV. By axis, it is first reached at 1.06 eV along a, 1.08 eV along b and 1.15 eV along c.", "Up to 8 eV, the mean ε₂, smoothed by 0.1 eV, has peaks of 6.3 at 2.3 eV, 10 at 4.6 eV and 10 at 6.2 eV.", "Light of 589 nm lies above the direct gap, so the index there is the real part of a complex one, which we haven't tested and which can change fast with the wavelength. The mean index doesn't rise from 656 nm to 486, where it is 3.37 and 2.95, so it has no Abbe number.", "Sunlight (AM1.5G) offers 48.8 mA/cm² above the band gap of 0.99 eV, of which a film 500 nm thick on a mirror, with no reflection at its front, absorbs 44.3. With only the radiative loss of a perfect absorber with that gap, a film's efficiency would be 28.5%. That is as uncertain as the absorption near the edge.", "The shift exceeds the gap that it corrects, so the strength of the absorption near the edge is uncertain. If p, d or f levels of Te form a band edge, spin–orbit coupling mixes them, which can shrink the spread between polarisations.", "Spin–orbit coupling, which is left out, narrows the least direct gap by 0.23 eV, and may move the onsets by as much."]}, "run_times": {"this_property": ["HSE06 single point with band energies (16 atoms, 36 k-points, bands at 5 k-points): 35 s on 32 vCPUs (AMD EPYC).", "HSE06 single point (16 atoms, 36 k-points): 27 s on 32 vCPUs (AMD EPYC).", "r²SCAN+rVV10 single point with independent-particle optics (16 atoms, 72 k-points, 36-point k-mesh for the optics, 209 bands, k·p interpolation between the k-points): 2.9 min on 4 vCPUs (AMD EPYC).", "r²SCAN+rVV10 single point with independent-particle optics (16 atoms, 72 k-points, 1 k-point for the optics, 21 empty bands): 1.9 min on 4 vCPUs (AMD EPYC).", "Together these used 52 vCPU-minutes."]}}